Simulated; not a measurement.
{"formula": "MnGeO4", "space_group": "Cmmm", "property": "Bader charges", "method": {"name": "r²SCAN+U (U = 1.7 eV on Mn), with Bader's analysis of the density", "program": "our DFT code", "known_error": "In our tests on over 100 crystals, our DFT code's and VASP's mean charges of an element differed by 0.01 e in the median, and by about 0.3 e at most, in perchlorates, where our DFT code's match a calculation with all the electrons."}, "notes": ["Sites are numbered by element in the order of the structure's list, and are given only where an element's atoms differ by 0.05 e or more.", "A Bader charge is not an oxidation state: in a salt it's usually smaller, and in an alloy it also counts how the atoms share the space.", "Our own script averages the atoms' charges, and gives any maximum of the density on a bond between two like atoms of a non-metal or metalloid to those atoms.", "The remaining notes are on the crystal's structure and ground state.", "In our tests on oxides, the gap in r²SCAN with a U missed measured ones by 0.5 eV on average, and was about as often too wide as too narrow.", "r²SCAN+U can choose the wrong magnetic order, or give one to a crystal that really has none."], "structure": {"cell": {"a": 6.216, "b": 6.245, "c": 2.875}, "sites": [["Mn", "2a", 0, 0, 0], ["Ge", "2c", 0.5, 0, 0.5], ["O", "4g", 0.3064, 0, 0], ["O", "4j", 0, 0.1948, 0.5]], "relaxed_in": "r²SCAN+U (U = 1.7 eV on Mn)", "starting_structure": "a guess, made by putting other elements into another crystal's structure, and relaxing or resizing it with learned potentials"}, "values": {"mean_charges_e": {"Mn": 2.08, "Ge": 2.59, "O": -1.17}, "charges_of_unlike_sites_e": {"O1": -1.21, "O2": -1.12}, "mean_basin_volumes_Å3": {"Mn": 6.6, "Ge": 6.0, "O": 10.8}}, "ground_state": {"method": "r²SCAN+U", "program": "our DFT code", "energy_above_hull_meV_per_atom": 0, "magnetic_order": "antiferromagnetic"}, "run_times": {"this_property": ["Our DFT code, r²SCAN+U single point with Bader charges (12 atoms, 330 k-points, spin-polarised): 53 s on 4 vCPUs (AMD EPYC)."]}}